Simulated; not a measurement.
{"material": "amorphous Al₀.₇Ga₀.₃O₁.₀₉N₀.₂₇ on InAs", "family": "amorphous insulators on silicon, germanium and other cubic channels", "design": {"channel": "InAs", "host": "Al", "guest": "Ga", "share": 0.3, "nitrogen": 0.2}, "what": "one cell of amorphous Al₀.₇Ga₀.₃O₁.₀₉N₀.₂₇", "formula": "Al37Ga16N15O57", "method": "Quenched from the melt with the learned potential PET-MAD, which also gave the vibrations, and relaxed with its cell in r²SCAN (our DFT code). The gap with vibrations is from one snapshot, so its difference from the gap at rest is noisy. A gap is at Γ. It passes over one filled level for every 20 anions, and up to as many empty ones that are spread over fewer than ten atoms. Our DFT code is version 0.2.0, and VASP is version 6.6.1, in our patched build r10. PET-MAD gives forces in two ways, as the gradient of its energy and by a quicker direct prediction, which needn't agree with it. This cell was quenched with the gradient, and the glasses in the method's own check against measurements with the direct forces. The optical permittivity is from r²SCAN in VASP.", "check_against_measurements": {"summary": "This method failed its check, against internal photoemission from one group on 12 channels and photoemission from seven groups on silicon. Between channels, a change in the insulator's conduction edge over the channel's valence edge was 0.68 eV off (root mean square), where 0.5 was allowed and predicting no change gives 0.70. A change of insulator was 0.69 eV off for electrons, against 0.64, and 0.87 for holes, against 0.92. Without silica, both were about twice as far off as predicting no change. Against internal photoemission, the conduction edges of insulators other than silica lay 0.5 eV too low on silicon, on average, and 0.5 eV too high on germanium. Barriers for holes were 0.7 eV too high on average, and Al₂O₃'s and HfO₂'s on silicon 0.9 to 2.3 eV too high. Nine of the alloy channels weren't compared, SiGe among them. The channel's gap, which the barrier for electrons subtracts, is unchecked, as are the density, the permittivity and the bonds.", "properties": {}}, "caveats": ["By our own rule, a cell is partly crystallised if its cations' strongest Bragg peak is over half a perfect crystal's. Glassy ones have 0.15 to 0.4 of it, and some lie between.", "The hybrid's gaps of these glasses can miss those of real films by about 2 eV either way. Silica's is 9.9 eV against a measured 8.9 (Afanas'ev and Stesmans, 2000)."], "quench_ps": 14.4, "partly_crystallised": false, "density_g_cm3": 3.776, "optical_permittivity_zz": 3.279, "gap_ev": {"r2scan": 3.127, "hse06": 4.06, "dielectric_dependent_pbe0": 5.279, "dielectric_dependent_pbe0_with_vibrations": 5.051}, "cations": {"Al": {"anions_around": 4.405, "median_bond_angstrom": 1.829}, "Ga": {"anions_around": 4.5, "median_bond_angstrom": 1.937}}, "largest_force_left_ev_angstrom": 0.021, "structure_from_learned_potential": {"lattice_angstrom": [[11.306, 0.0, 0.0], [0.0, 11.306, 0.0], [0.0, 0.0, 11.306]], "sites_fractional": [["O", 0.24, 0.226, 0.3412], ["O", 0.2519, 0.8336, 0.1164], ["O", 0.8784, 0.4576, 0.3417], ["O", 0.1609, 0.8896, 0.5665], ["Al", 0.8224, 0.0201, 0.3337], ["Ga", 0.0811, 0.8547, 0.7007], ["Al", 0.8778, 0.7457, 0.8458], ["Al", 0.5892, 0.6081, 0.5106], ["O", 0.3518, 0.3846, 0.7392], ["O", 0.5781, 0.2364, 0.4479], ["Al", 0.7537, 0.6098, 0.0742], ["Ga", 0.6828, 0.8564, 0.9494], ["Ga", 0.5186, 0.1358, 0.569], ["O", 0.4751, 0.0962, 0.8429], ["O", 0.2969, 0.5485, 0.3571], ["O", 0.7875, 0.0983, 0.4742], ["O", 0.7639, 0.6744, 0.7601], ["Al", 0.4625, 0.8541, 0.5632], ["Al", 0.3074, 0.5214, 0.5141], ["Al", 0.2143, 0.3675, 0.8049], ["O", 0.3658, 0.6977, 0.9495], ["Al", 0.1393, 0.4375, 0.0679], ["Al", 0.712, 0.0011, 0.5777], ["Al", 0.6192, 0.9285, 0.1652], ["N", 0.0582, 0.0868, 0.9773], ["Al", 0.767, 0.4408, 0.2302], ["Al", 0.4416, 0.9424, 0.8224], ["Al", 0.4317, 0.7478, 0.3125], ["N", 0.3625, 0.1519, 0.6197], ["O", 0.7788, 0.3038, 0.6148], ["O", 0.6573, 0.1077, 0.6771], ["N", 0.8985, 0.0595, 0.181], ["O", 0.7438, 0.6517, 0.4707], ["Al", 0.2519, 0.0186, 0.634], ["O", 0.5683, 0.842, 0.8203], ["Ga", 0.7386, 0.256, 0.4628], ["O", 0.8678, 0.6472, 0.1883], ["O", 0.976, 0.2851, 0.482], ["Al", 0.6833, 0.2532, 0.733], ["Ga", 0.5352, 0.0026, 0.3492], ["O", 0.453, 0.5257, 0.5592], ["N", 0.4914, 0.4757, 0.0542], ["O", 0.0107, 0.7287, 0.7569], ["Al", 0.266, 0.2236, 0.5035], ["Al", 0.7917, 0.5281, 0.6993], ["Al", 0.296, 0.1199, 0.2414], ["Al", 0.3605, 0.3863, 0.0247], ["O", 0.6643, 0.5559, 0.2204], ["Ga", 0.0009, 0.6766, 0.0827], ["O", 0.1372, 0.9965, 0.7557], ["O", 0.0972, 0.4126, 0.7157], ["O", 0.9784, 0.0361, 0.4052], ["O", 0.8161, 0.8635, 0.3487], ["O", 0.262, 0.3739, 0.15], ["O", 0.6524, 0.5117, 0.6308], ["O", 0.833, 0.2162, 0.0347], ["N", 0.4783, 0.8849, 0.2356], ["Ga", 0.3839, 0.9305, 0.0886], ["Al", 0.033, 0.0899, 0.2731], ["O", 0.4345, 0.1275, 0.3138], ["Al", 0.168, 0.5942, 0.2824], ["Al", 0.2314, 0.0772, 0.9608], ["Ga", 0.9442, 0.3506, 0.6564], ["O", 0.8653, 0.4233, 0.7976], ["O", 0.645, 0.6865, 0.9837], ["O", 0.3738, 0.9149, 0.6798], ["O", 0.8095, 0.8857, 0.5955], ["Al", 0.2847, 0.6863, 0.0753], ["O", 0.1701, 0.0149, 0.2531], ["O", 0.9625, 0.7042, 0.4565], ["O", 0.7312, 0.2925, 0.2884], ["N", 0.5857, 0.2229, 0.1138], ["N", 0.1447, 0.5982, 0.1152], ["O", 0.1604, 0.7482, 0.3236], ["Al", 0.1389, 0.8629, 0.2158], ["O", 0.9723, 0.1807, 0.7005], ["N", 0.9193, 0.5116, 0.5958], ["O", 0.4191, 0.2752, 0.9348], ["Al", 0.5396, 0.2484, 0.2837], ["Al", 0.7392, 0.166, 0.1578], ["O", 0.7323, 0.8354, 0.1247], ["O", 0.5569, 0.7375, 0.6036], ["Al", 0.4983, 0.4582, 0.6921], ["O", 0.3894, 0.6567, 0.1894], ["O", 0.687, 0.3033, 0.8793], ["N", 0.7662, 0.4454, 0.0647], ["O", 0.5245, 0.64, 0.3704], ["Ga", 0.9374, 0.963, 0.0314], ["Al", 0.6065, 0.7034, 0.7478], ["Al", 0.832, 0.7849, 0.483], ["O", 0.5242, 0.5775, 0.7977], ["Ga", 0.8452, 0.3638, 0.9476], ["Al", 0.0006, 0.3539, 0.3445], ["Al", 0.4849, 0.1436, 0.0034], ["Al", 0.4139, 0.2339, 0.7711], ["O", 0.2334, 0.438, 0.9413], ["O", 0.5414, 0.3031, 0.6975], ["N", 0.3377, 0.0994, 0.0858], ["Ga", 0.4976, 0.6097, 0.9564], ["Al", 0.8796, 0.5724, 0.4518], ["O", 0.319, 0.9461, 0.9211], ["N", 0.2035, 0.6256, 0.5814], ["Al", 0.8555, 0.8011, 0.2131], ["N", 0.5593, 0.9755, 0.5098], ["N", 0.6746, 0.0476, 0.2605], ["O", 0.559, 0.9698, 0.0234], ["Ga", 0.0672, 0.567, 0.6421], ["O", 0.8921, 0.6451, 0.9656], ["Al", 0.0666, 0.1261, 0.8136], ["Ga", 0.9956, 0.1317, 0.5362], ["O", 0.1574, 0.1218, 0.5511], ["O", 0.2073, 0.2034, 0.838], ["Ga", 0.6171, 0.3635, 0.0228], ["Al", 0.2821, 0.3843, 0.3171], ["O", 0.4508, 0.3808, 0.2908], ["O", 0.0231, 0.2424, 0.2347], ["Al", 0.9813, 0.2043, 0.0787], ["Ga", 0.2048, 0.7567, 0.4838], ["Ga", 0.5015, 0.5307, 0.2276], ["O", 0.0174, 0.3516, 0.0222], ["N", 0.8414, 0.8932, 0.9065], ["O", 0.364, 0.8053, 0.4483], ["O", 0.112, 0.4509, 0.3105], ["O", 0.2695, 0.3744, 0.4892], ["N", 0.9993, 0.8383, 0.1374]]}, "structure_after_r2scan": {"lattice_angstrom": [[11.31, -0.432, -0.181], [-0.432, 11.457, -0.048], [-0.181, -0.048, 11.001]], "sites_fractional": [["O", 0.2196, 0.2005, 0.3377], ["O", 0.2371, 0.837, 0.1032], ["O", 0.8856, 0.4922, 0.347], ["O", 0.178, 0.8853, 0.5449], ["Al", 0.8425, 0.0271, 0.3225], ["Ga", 0.0465, 0.8449, 0.6372], ["Al", 0.9005, 0.7414, 0.8352], ["Al", 0.5919, 0.6076, 0.5026], ["O", 0.35, 0.3787, 0.7256], ["O", 0.6011, 0.235, 0.447], ["Al", 0.7703, 0.603, 0.0402], ["Ga", 0.7123, 0.8444, 0.9335], ["Ga", 0.5223, 0.1314, 0.5625], ["O", 0.4703, 0.111, 0.8418], ["O", 0.3108, 0.5263, 0.352], ["O", 0.8029, 0.1027, 0.4799], ["O", 0.7686, 0.6757, 0.7581], ["Al", 0.4735, 0.8544, 0.5672], ["Al", 0.3018, 0.5063, 0.5137], ["Al", 0.2155, 0.3594, 0.7953], ["O", 0.3813, 0.7126, 0.9562], ["Al", 0.1282, 0.4351, 0.0507], ["Al", 0.7194, 0.0135, 0.5852], ["Al", 0.6168, 0.9459, 0.1427], ["N", 0.0649, 0.0888, 0.9685], ["Al", 0.7608, 0.4435, 0.2509], ["Al", 0.453, 0.9517, 0.8336], ["Al", 0.4387, 0.7507, 0.3004], ["N", 0.3659, 0.1429, 0.6082], ["O", 0.7759, 0.3131, 0.6265], ["O", 0.6588, 0.113, 0.6847], ["N", 0.9344, 0.049, 0.1765], ["O", 0.7489, 0.6599, 0.4668], ["Al", 0.2486, 0.0091, 0.6336], ["O", 0.5811, 0.8434, 0.8228], ["Ga", 0.7654, 0.259, 0.4659], ["O", 0.8341, 0.6586, 0.1801], ["O", 0.9574, 0.297, 0.4828], ["Al", 0.6768, 0.2589, 0.7419], ["Ga", 0.549, 0.0089, 0.3421], ["O", 0.4537, 0.5188, 0.5464], ["N", 0.4817, 0.4868, 0.0778], ["O", 0.0296, 0.7256, 0.7494], ["Al", 0.2611, 0.2146, 0.5054], ["Al", 0.7913, 0.5273, 0.7043], ["Al", 0.3054, 0.1086, 0.2486], ["Al", 0.351, 0.3852, 0.0333], ["O", 0.6188, 0.4302, 0.3074], ["Ga", 0.9991, 0.6728, 0.0915], ["O", 0.1102, 0.9794, 0.7322], ["O", 0.0945, 0.4174, 0.7242], ["O", 0.9879, 0.0472, 0.4066], ["O", 0.8154, 0.8699, 0.3424], ["O", 0.2386, 0.3695, 0.1434], ["O", 0.6507, 0.5165, 0.6293], ["O", 0.8228, 0.2088, 0.0466], ["N", 0.4833, 0.8884, 0.2228], ["Ga", 0.3755, 0.9355, 0.0823], ["Al", 0.0676, 0.1026, 0.2837], ["O", 0.4403, 0.1234, 0.3292], ["Al", 0.1974, 0.5906, 0.264], ["Al", 0.2313, 0.0776, 0.9563], ["Ga", 0.9392, 0.3599, 0.6689], ["O", 0.8554, 0.4297, 0.8127], ["O", 0.6551, 0.6771, 0.9737], ["O", 0.3871, 0.9152, 0.6818], ["O", 0.812, 0.9005, 0.6041], ["Al", 0.2724, 0.6961, 0.0601], ["O", 0.1835, 0.999, 0.2669], ["O", 0.9619, 0.7465, 0.5041], ["O", 0.7981, 0.2921, 0.2917], ["N", 0.5784, 0.2362, 0.1347], ["N", 0.1363, 0.5932, 0.0963], ["O", 0.1578, 0.7315, 0.3232], ["Al", 0.1404, 0.8541, 0.2234], ["O", 0.9664, 0.1876, 0.7058], ["N", 0.9219, 0.522, 0.6081], ["O", 0.4249, 0.2885, 0.943], ["Al", 0.5316, 0.2709, 0.3008], ["Al", 0.7284, 0.189, 0.1702], ["O", 0.7277, 0.8599, 0.1039], ["O", 0.5633, 0.7358, 0.5994], ["Al", 0.5001, 0.4558, 0.6854], ["O", 0.3447, 0.6645, 0.1983], ["O", 0.675, 0.3039, 0.8949], ["N", 0.7541, 0.4501, 0.0812], ["O", 0.5356, 0.6434, 0.3477], ["Ga", 0.9619, 0.9581, 0.0296], ["Al", 0.61, 0.6997, 0.7491], ["Al", 0.8202, 0.8031, 0.4855], ["O", 0.5184, 0.5741, 0.7997], ["Ga", 0.8338, 0.3579, 0.9642], ["Al", 0.9796, 0.3634, 0.3354], ["Al", 0.4817, 0.1521, 0.0084], ["Al", 0.4074, 0.2328, 0.7643], ["O", 0.2358, 0.434, 0.9338], ["O", 0.5396, 0.3066, 0.6967], ["N", 0.3363, 0.1017, 0.0883], ["Ga", 0.4947, 0.6109, 0.9641], ["Al", 0.8891, 0.5956, 0.4692], ["O", 0.3128, 0.9524, 0.9106], ["N", 0.208, 0.6138, 0.5746], ["Al", 0.845, 0.8118, 0.1996], ["N", 0.5701, 0.9767, 0.5072], ["N", 0.6901, 0.0528, 0.2522], ["O", 0.5382, 0.9923, 0.011], ["Ga", 0.076, 0.5765, 0.6626], ["O", 0.9021, 0.6367, 0.9555], ["Al", 0.0651, 0.112, 0.7987], ["Ga", 0.9872, 0.145, 0.5394], ["O", 0.1483, 0.1279, 0.5691], ["O", 0.2171, 0.1961, 0.8242], ["Ga", 0.5989, 0.3717, 0.0351], ["Al", 0.248, 0.3673, 0.3128], ["O", 0.4063, 0.3501, 0.2932], ["O", 0.025, 0.2482, 0.2371], ["Al", 0.9752, 0.1913, 0.0838], ["Ga", 0.2241, 0.7473, 0.4834], ["Ga", 0.4766, 0.5054, 0.2596], ["O", 0.0022, 0.3435, 0.0131], ["N", 0.869, 0.8824, 0.8975], ["O", 0.3807, 0.7954, 0.4431], ["O", 0.1083, 0.4553, 0.3062], ["O", 0.2463, 0.3612, 0.4873], ["N", 0.9982, 0.8283, 0.1418]]}, "run_times": ["r²SCAN and HSE06 on the channel's crystal in our DFT code (8 atoms): 52 s on 16 vCPUs (AMD EPYC).", "melt and quench of the insulator on the channel with PET-MAD, 10 runs (288 atoms): 669 to 1,565 s each on 16 vCPUs (AMD EPYC, Intel Xeon).", "r²SCAN relaxation of the stack in our DFT code, 10 runs (288 atoms): 308 to 745 s each on 16 vCPUs (AMD EPYC, Intel Xeon).", "melt, quench and vibrations of the glass with PET-MAD, on its energy's gradient, 6 runs (125 atoms): 3,191 to 5,780 s each on 4 vCPUs (AMD EPYC, Intel Xeon).", "r²SCAN relaxation of the glass in our DFT code, 6 runs (125 atoms): 97 to 884 s each on 16 vCPUs (AMD EPYC, Intel Xeon).", "levels of the glass in our DFT code, once with HSE06 and twice with dielectric-dependent PBE0, 6 runs (125 atoms): 226 to 333 s each on 16 vCPUs (AMD EPYC, Intel Xeon)."]}